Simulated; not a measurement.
{"formula": "In3AlSb4", "space_group": "P-43m", "property": "a calculation that gave no result", "of": {"calculation": "a search for hops corrected by DFT", "settings": {"ion": "Sb", "by": "interstitial", "charge": 0, "directions": 1}}, "method": {"name": "a search for hops corrected by DFT, for the crystal as relaxed in r²SCAN+rVV10", "program": "UPET 0.3.1, and the DFT code"}, "notes": ["The remaining notes are on the crystal's structure and ground state.", "Without spin–orbit coupling, a narrow gap in r²SCAN+rVV10 of a compound of Sb, Te, Hg or Tl can be too wide as well as too narrow.", "With spin–orbit coupling a gap in r²SCAN+rVV10 is usually too narrow, so it needn't be nearer the real one than the gap without."], "structure": {"cell": {"a": 6.427}, "sites": [["In", "3c", 0, 0.5, 0.5], ["Al", "1a", 0, 0, 0], ["Sb", "4e", 0.2415, 0.2415, 0.2415]], "relaxed_in": "r²SCAN+rVV10", "starting_structure": "an ordered model of a disordered alloy, made by putting other elements into a structure from the Materials Project or the Crystallography Open Database and relaxing it with the learned potential PET-OMat"}, "ground_state": {"method": "r²SCAN+rVV10", "program": "dft", "energy_above_hull_meV_per_atom": 6, "magnetic_order": "none"}, "notes_on_the_results": {"notes": ["No barrier is given for interstitial Sb in a neutral cell, since DFT didn't settle the saddle in 10 steps from the learned potential's structure. The search ran in the learned potential PET-MAD, in a supercell of 64 atoms that repeats every 12.9 Å, with the crystal's lattice held. The supercell is neutral, but its interstitial may pass charge to the crystal's bands, and a real one may be charged. As the potential relaxes it in this supercell, without DFT, the interstitial can rest in several forms. Form A is a pair of Sb atoms 2.77 Å apart that share one Sb site. Form B, which is 0.13 eV higher, is at (0.15, 0.30, 0.62), with 1 In at 2.70 Å and 2 Sb at 2.79 to 2.83 Å (1 atom of In has moved 1.2 Å). Form C, which is 0.22 eV higher, is at (0.50, 0.50, 0.50), with 4 Sb at 3.01 to 3.06 Å and 6 In at 3.27 to 3.31 Å. Form D, which is 0.30 eV higher, is at (0.25, 0.25, 0.75), with 1 Al at 2.88 Å, 3 In at 3.04 to 3.09 Å and 6 Sb at 3.16 to 3.33 Å. In r²SCAN+rVV10, form A is the lowest, and form B is 0.19 eV higher and form C is 0.53 eV higher. As DFT relaxed form C, an atom moved 1.0 Å, so its energy may be another form's. Energies are counted from the interstitial's lowest form, and the potential's values, in the same supercell, are in brackets. Those, and the lengths of the hops, come from structures that the potential relaxed and DFT didn't. The interstitial's hops calculated in r²SCAN+rVV10 are one from form A to form B, in which 2 atoms move together, by 2.59 and 1.65 Å, with its saddle at 0.66 eV (0.43); one from form A to form C, in which 2 atoms move together, by 1.46 and 1.29 Å, at 1.51 eV (0.35). DFT's steps broke off before they had settled the saddle at 1.51 eV and the saddle at 0.66 eV, so each of those energies is only the last step's, and is no result. The potential's own energies, on structures that it relaxed and DFT didn't, give 0.42 eV in this supercell. DFT has no energy for the saddle that limits the path, and each figure that it has comes from a run that broke down, so it is no result. For such a defect a potential can be much farther from DFT than for a simple ion in a salt. In the supercell the potential has 0.35 eV for the saddle that limits its own easiest path, and on the same structures, with no atom moved, a second potential, PET-OMat, has 0.36 eV.", "The remaining notes are on the crystal's structure and ground state.", "Another structure of this formula, one built by analogy with a form of In₃GaSb₄, in space group I-42m, lies 5 meV per atom below the crystal."]}, "run_times": {"this_calculation": ["The learned potential PET-MAD, relaxations and nudged elastic bands for an interstitial's hops (65 atoms, at least 22 paths, minima and saddles relaxed again with 257 atoms): 34 min on 16 vCPUs (Intel Xeon).", "The learned potential PET-MAD, finite-difference Hessian to precondition DFT's steps, 5 runs (65 atoms): 44 to 47 s each on 4 vCPUs (Intel Xeon), summing to 3.8 min.", "r²SCAN+rVV10 single point, 35 runs (65 atoms, 4 k-points, spin-polarised): 28 s to 2.7 min each on 16 vCPUs (AMD EPYC), summing to 30 min.", "Together these used 17 vCPU-hours."]}}